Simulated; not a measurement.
{"material": "amorphous Si₆₄B₃₆ at 1.977 g/cm³", "family": "covalent amorphous films", "design": {"base": "Si", "second": "B", "second_percent": 36, "third": null, "third_percent": 0, "fourth": null, "fourth_percent": 0, "packing": 84}, "nominal_atomic_percent": {"B": 36.0, "Si": 64.0}, "method": "Learned potentials (NEPs) cooled 6 melts of about 100 atoms (starting temperature 2300 to 2800 K) at 5 to 22 K/ps, at the design's density. Of several coolings of each, the amorphous one of lowest energy was annealed by the learned potential PET-MAD. The amorphous ones were 6 from NEP89. r²SCAN+rVV10 then relaxed each glass's atoms at 0 K. Springs hindered gas molecules from forming while it was hot, and where there is Si they also hinder any O from bonding to C or H. The density is an input. So fast a quench leaves far more dangling bonds than a real film has, and the composition may really crystallise or unmix. VASP then calculated the cells in r²SCAN+rVV10 at one k-point, without spin. A cell counts as relaxed if no force is over 0.15 eV/Å. A learned potential proposes how the ions follow a strain or a field, and directions in which it slides are pinned. That can leave one cell's modulus a fifth too high. The moduli are Voigt's averages, an upper bound. Neighbours are counted within 0.4 Å of the sum of their covalent radii but not across four-membered rings, and their means are over the atoms other than hydrogen. The mean bond length averages each kind of bond's median, and leaves out bonds to hydrogen. The formation energy is from the elements' crystals and molecules, whose runs had their own cutoff and k-meshes, with no correction. The electrons' responses are plain r²SCAN's. The spectrum is of independent electrons on a finer mesh, with the empty bands raised by HSE06's shift. The index is at 633 nm, from ε∞ in a finite field, with that spectrum's dispersion. A defect's absorption can pull a cell's index below √ε∞.", "check_against_measurements": {"summary": "Against measurements on deposited films, at their measured densities, this method's mean error, and its root-mean-square error in a change, were: Young's modulus 15% high and 31% (9 cases, and 4 with no value); index 31% high and 76% (10 cases, and 7 with no value); dielectric constant κ 4% low and 23% (13 cases, and 1 with no value). Over amorphous materials of all sorts, they were 1% high and 2% for 50 bond lengths, and 1% high and 13% for 53 coordination numbers. The index did no better than predicting no change. No formation energy or thermal conductivity was compared.", "properties": {"Young's modulus": {"bar": "missed, with an error in a change of 31%, against a bar of 22% and 143% for predicting no change", "least_change_taken_as_resolved": "37%"}, "dielectric constant κ": {"bar": "missed, with an error in a change of 23%, against a bar of 15% and 40% for predicting no change", "least_change_taken_as_resolved": "27%"}, "mean bond length": {"bar": "missed, with an error in a change of 2.7% among films, against a bar of 2% and 22% for predicting no change", "least_change_taken_as_resolved": "4%"}, "mean coordination number": {"bar": "missed, with an error in a change of 13% (15% among films), against a bar of 10% and 69% for predicting no change", "least_change_taken_as_resolved": "17%"}}, "failed": {"refractive index": "an error in a change of 76%, against a bar of 3.5% and 18% for predicting no change"}}, "caution": "Some of these results are doubtful; see the notes after them.", "density_g_per_cm3": {"mean": 1.977, "standard_error": 0.0, "cells": 3}, "youngs_modulus_gpa": {"mean": 102.418, "standard_error": 2.701, "cells": 3}, "mean_coordination": {"mean": 4.42, "standard_error": 0.046, "cells": 3}, "mean_bond_length_angstrom": {"mean": 2.143, "standard_error": 0.007, "cells": 3}, "formation_energy_ev_per_atom": {"mean": 0.405, "standard_error": 0.017, "cells": 3}, "pressure_gpa": {"mean": -5.11, "standard_error": 0.592, "cells": 3}, "reuss_lower_bound_on_youngs_modulus_gpa": 100.295, "neighbours": {"B": {"B": {"number": 3.333, "median_distance_angstrom": 1.793}, "Si": {"number": 1.843, "median_distance_angstrom": 2.075}}, "Si": {"B": {"number": 1.036, "median_distance_angstrom": 2.075}, "Si": {"number": 2.958, "median_distance_angstrom": 2.412}}}, "notes_on_the_results": {"remarks": ["At this density 3 of the 6 melts ended with a large hole, or with no network that runs through the cell in all three directions, and are left out.", "Cell 1 gave no response to a field. Its gap in r²SCAN is under 0.25 eV, which is too narrow for a finite field.", "Cell 2's response to a field is kept, but is doubtful. Its gap in r²SCAN is under 0.25 eV on the spectrum's finer mesh, and defect levels often inflate such a cell's ε∞, which here is 16.3.", "The cells that count have small voids, as 4% of their volume lies over 2.5 Å from any atom.", "HSE06's highest filled and lowest empty levels at Γ, which may be a defect's, lie 0.14, 0.63 eV apart in the cells. It puts the six levels on each side of the gap 0.32 eV further apart, on average, than r²SCAN does."]}, "run_times": ["melt and quenches on learned NEPs in LAMMPS, and an anneal on PET-MAD-S 1.6, 6 runs (100 atoms): 2,320 to 4,535 s each on 4 vCPUs (AMD EPYC, Intel Xeon).", "r²SCAN+rVV10 relaxation in VASP, 3 runs (100 atoms): 434 to 880 s each on 16 vCPUs (AMD EPYC, Intel Xeon).", "r²SCAN response to a field in VASP, with no result: 50 s on 16 vCPUs (Intel Xeon).", "r²SCAN+rVV10 elastic constants in VASP, 3 runs (100 atoms): 456 to 1,138 s each on 16 vCPUs (AMD EPYC, Intel Xeon).", "HSE06 levels in VASP, 2 runs (100 atoms): 66 to 81 s each on 16 vCPUs (AMD EPYC, Intel Xeon).", "r²SCAN optical spectrum in VASP, 2 runs (100 atoms): 432 to 670 s each on 16 vCPUs (AMD EPYC).", "r²SCAN response to a field in VASP (100 atoms): 2,144 s on 16 vCPUs (AMD EPYC).", "r²SCAN+rVV10 force constants in VASP (100 atoms): 653 s on 16 vCPUs (AMD EPYC)."]}